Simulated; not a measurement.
{"material": "amorphous SiO₂/largely crystalline HfO₂ with an oxide layer of 75% Tc and 25% Ba", "family": "dipole layers between amorphous silica and largely crystalline hafnia", "design": {"dopant": "Tc", "codopant": "Ba", "share": 25}, "added_cations_1e14_per_cm2": {"Ba": 1.81, "Tc": 5.44}, "method": "Learned potentials made this structure. NEP89 quenched the two films, and PET-MAD relaxed them, and then, with every mass set to 25 u, melted the middle of the stack at 5000 K, held it at 3200 K for 4.5 ps, cooled it to 1400 K in 9 ps and then to 100 K, and relaxed it. r²SCAN at 500 eV (PAW, Γ point, dipole correction) then relaxed it for up to 12 steps, towards 0.12 eV/Å. Atoms tagged 0 stayed where the potentials put them, and those tagged 2 moved as one body. The undoped stacks' and crystalline oxides' values were calculated beforehand in the DFT code, with the same PAW files. A threshold shift is the vacuum step of a blank, which is the same stack with a layer of HfO₂, less this stack's. In trials with Tc alone, no chain of bonds joined the silica to the hafnia in 8 of 11 cells. The shift of such a cell is that of two separate faces with the oxide between them, and not of a bonded gate stack.", "check_against_measurements": "This method missed its check: for six elements, differences between mean shifts were 0.32 V off, where 0.25 was allowed and predicting no change gives 0.44. That supports a large change's direction, and not its size. The other quantities are unchecked. No measured shift was compared for Ba. No measured shift was compared for Tc.", "limits": "There is no silicon channel, gate metal or fixed charge, and the layer was put at the interface by hand. The potentials have no explicit long-range electrostatics. PET-MAD's energies favour large dipoles more than r²SCAN's do, so it probably exaggerates differences between layers. The slab's free faces can set its gap. The melt's height is fixed by an assumed volume for each oxide, which the added thickness mostly repeats.", "note": "This is one small glass. Its step scatters from glass to glass by 0.6 to 1.2 V, depending on the layer, so only the mean of many is a prediction. A state's shares are as the DFT code divides it among the atoms, and another division would give other shares.", "zero_of_the_shifts": "The blank only adds HfO₂ to HfO₂, which should shift nothing, yet its vacuum step lies 0.26 ± 0.05 V from that of the stack with no layer, for an unknown cause. So the zero of these shifts is unsure by about that much, and those from the blank were mostly more negative than the measured ones.", "r2SCAN": {"vacuum_step_hafnia_less_silica_eV": -0.187, "slab_gap_eV": 0.403, "highest_filled_state_shares": {"Si": 0.0, "O": 0.95, "Hf": 0.04, "Ba": 0.0, "Tc": 0.0}, "lowest_empty_state_shares": {"Si": 0.01, "O": 0.5, "Hf": 0.0, "Ba": 0.0, "Tc": 0.49}, "threshold_shift_V": -1.955, "largest_force_left_eV_per_angstrom": 0.107, "dopants": {"Ba": {"effective_coordination_number": 7.27, "oxygen_bond_angstrom": 2.843, "share_of_its_oxygens_on_Si": 0.4, "share_of_its_oxygens_on_Hf": 0.27}, "Tc": {"effective_coordination_number": 3.98, "oxygen_bond_angstrom": 1.732, "share_of_its_oxygens_on_Si": 0.16, "share_of_its_oxygens_on_Hf": 0.36}}, "Si_O_Si_bridges": 44, "oxygens_on_one_Si": 9, "O_O_bonds": 0}, "structure_from_the_learned_potentials": {"cell_angstrom": [10.5, 10.5, 32.0], "elements": "Si Si O O O Si O Si Si O O Si O O Si O O O O O O Si O O Si Si Si Si O O O Si O O O O Si O Si O O O O O Si O O O Si O O Si O Si O O Si O O O Si O Si O O O O O Si O Si O Hf O Hf O O O O O O O O O Hf Hf Hf Hf O O O O O O O Hf Hf Hf O O O O O Hf Hf O O O O Hf O Hf O O O Hf O Hf Hf O Hf O O Hf O O O O Hf Hf Hf O Hf O O O O O Hf O Hf O O O O Ba Tc O O Tc O O O O Tc O O O O Tc O O O O O Ba O O O O Tc O O Tc O", "tags": "1101001110111000010010110100001001100010000000110111110001011111001110111111111111212121212221121122212222212222121221221212122121211121211112221111111111111111111111111111111", "positions_angstrom": [[0.018, 4.538, 14.951], [5.762, 7.525, 9.67], [6.332, 1.3, 5.35], [5.202, 1.173, 12.458], [5.314, 8.679, 8.557], [4.929, 1.329, 6.203], [5.095, 1.872, 15.031], [7.818, 3.302, 10.557], [0.284, 10.138, 11.729], [9.841, 3.925, 7.077], [7.857, 4.473, 11.677], [5.784, 1.029, 10.932], [5.248, 6.608, 13.294], [1.359, 10.039, 5.596], [8.41, 9.022, 7.544], [3.289, 8.158, 5.777], [5.456, 6.79, 6.573], [1.064, 3.365, 11.532], [3.045, 9.826, 7.789], [9.927, 9.384, 7.115], [4.494, 6.615, 10.166], [8.284, 3.799, 7.538], [0.715, 0.83, 10.713], [0.225, 0.183, 13.254], [10.483, 0.13, 6.242], [9.046, 5.276, 12.453], [7.74, 1.018, 6.124], [6.879, 6.454, 7.268], [4.402, 2.863, 6.284], [0.426, 1.409, 7.112], [9.538, 9.327, 11.18], [3.821, 6.833, 6.556], [3.861, 0.31, 5.513], [6.379, 2.529, 10.574], [1.48, 3.788, 14.743], [8.003, 7.577, 6.939], [0.567, 2.962, 7.503], [3.082, 6.84, 8.034], [0.232, 2.361, 10.568], [7.867, 2.301, 7.111], [8.279, 9.181, 9.136], [9.19, 0.723, 5.37], [6.716, 6.516, 8.887], [3.444, 5.372, 5.929], [4.472, 10.071, 8.563], [1.948, 3.514, 6.929], [3.601, 8.858, 13.547], [4.614, 0.261, 10.073], [2.856, 9.693, 6.159], [9.604, 4.261, 13.597], [9.12, 2.351, 10.938], [3.424, 5.807, 9.233], [9.191, 8.494, 14.8], [8.007, 7.981, 13.803], [8.104, 3.951, 9.13], [0.556, 2.949, 9.121], [3.469, 4.04, 6.879], [4.516, 7.483, 15.984], [7.447, 10.14, 6.906], [10.325, 5.656, 11.492], [2.753, 4.376, 13.912], [1.461, 9.052, 15.13], [1.313, 4.977, 11.442], [2.22, 5.362, 12.737], [3.98, 4.497, 8.384], [5.157, 0.792, 7.737], [2.126, 5.426, 10.118], [7.183, 0.229, 10.94], [4.311, 1.805, 13.679], [7.414, 4.981, 6.843], [7.903, 9.246, 10.818], [6.645, 8.154, 10.84], [4.103, 3.629, 22.317], [3.14, 1.253, 18.111], [0.734, 1.814, 22.377], [6.774, 8.885, 18.463], [8.657, 1.227, 18.447], [1.546, 9.804, 19.158], [1.702, 4.158, 17.873], [5.786, 2.626, 22.974], [4.471, 3.701, 20.392], [9.654, 5.408, 22.29], [2.406, 9.511, 26.642], [5.997, 7.805, 22.998], [2.404, 2.827, 25.116], [9.161, 3.946, 20.867], [5.904, 8.076, 25.122], [6.201, 8.942, 20.354], [4.155, 6.673, 24.636], [3.649, 5.808, 18.74], [9.406, 9.507, 26.646], [7.654, 9.195, 24.829], [2.404, 1.451, 26.589], [9.486, 7.873, 23.041], [7.752, 2.586, 20.848], [4.157, 0.162, 26.214], [7.788, 8.512, 16.836], [7.382, 1.469, 22.392], [2.405, 6.702, 26.591], [0.655, 9.194, 24.826], [0.658, 6.674, 24.635], [9.404, 9.87, 19.964], [0.654, 3.945, 24.823], [5.905, 2.828, 25.116], [7.656, 0.16, 26.215], [2.402, 4.26, 26.643], [7.653, 6.675, 24.636], [8.725, 6.685, 16.885], [4.154, 1.424, 24.632], [7.655, 5.411, 26.215], [0.657, 1.423, 24.63], [9.405, 2.827, 25.116], [9.633, 3.975, 16.149], [5.906, 4.256, 26.645], [7.702, 9.157, 12.76], [4.154, 5.411, 26.217], [7.656, 1.423, 24.632], [0.05, 7.769, 16.145], [0.656, 5.41, 26.214], [9.405, 6.698, 26.589], [0.894, 6.481, 22.493], [4.155, 3.945, 24.828], [8.756, 10.305, 22.514], [9.405, 8.077, 25.12], [2.403, 7.894, 22.976], [4.158, 9.197, 24.825], [9.405, 1.447, 26.585], [6.43, 5.257, 15.618], [2.406, 8.078, 25.119], [5.663, 5.289, 20.138], [0.656, 0.162, 26.212], [2.688, 5.412, 22.366], [4.165, 6.937, 22.543], [6.384, 0.088, 21.379], [5.904, 9.505, 26.65], [0.717, 10.304, 21.956], [9.406, 4.258, 26.643], [1.636, 9.162, 11.97], [8.22, 4.815, 17.368], [7.451, 5.374, 21.012], [7.83, 6.722, 22.481], [5.906, 1.445, 26.583], [7.656, 3.945, 24.826], [5.902, 6.696, 26.591], [3.619, 3.196, 13.208], [4.446, 3.344, 17.132], [2.171, 9.714, 13.676], [0.338, 2.881, 20.819], [1.284, 6.949, 17.679], [5.249, 6.357, 14.954], [9.218, 4.532, 18.973], [1.242, 5.633, 20.203], [3.753, 5.11, 14.982], [7.919, 8.122, 21.058], [1.938, 5.64, 18.647], [5.026, 7.214, 20.607], [7.446, 0.064, 16.165], [0.351, 7.873, 21.066], [7.3, 2.851, 16.717], [7.317, 1.283, 17.466], [6.847, 7.795, 14.98], [2.373, 2.766, 23.011], [6.408, 4.935, 18.353], [5.267, 5.252, 22.385], [9.586, 9.064, 17.284], [8.185, 1.015, 13.709], [9.377, 2.508, 22.961], [2.885, 0.854, 13.807], [0.345, 6.111, 15.075], [4.236, 9.71, 19.782], [2.88, 0.264, 19.485], [8.376, 6.593, 13.065], [2.599, 1.253, 20.865], [9.799, 9.309, 21.478], [5.894, 1.196, 18.378]]}, "structure_after_r2SCAN": {"cell_angstrom": [10.5, 10.5, 32.0], "elements": "Si Si O O O Si O Si Si O O Si O O Si O O O O O O Si O O Si Si Si Si O O O Si O O O O Si O Si O O O O O Si O O O Si O O Si O Si O O Si O O O Si O Si O O O O O Si O Si O Hf O Hf O O O O O O O O O Hf Hf Hf Hf O O O O O O O Hf Hf Hf O O O O O Hf Hf O O O O Hf O Hf O O O Hf O Hf Hf O Hf O O Hf O O O O Hf Hf Hf O Hf O O O O O Hf O Hf O O O O Ba Tc O O Tc O O O O Tc O O O O Tc O O O O O Ba O O O O Tc O O Tc O", "tags": "1101001110111000010010110100001001100010000000110111110001011111001110111111111111212121212221121122212222212222121221221212122121211121211112221111111111111111111111111111111", "positions_angstrom": [[0.088, 4.392, 14.893], [5.758, 7.522, 9.672], [6.332, 1.3, 5.35], [5.28, 1.068, 12.429], [5.314, 8.679, 8.557], [4.929, 1.329, 6.203], [5.35, 1.744, 14.933], [7.835, 3.273, 10.545], [0.361, 10.004, 11.624], [9.841, 3.925, 7.077], [7.87, 4.428, 11.673], [5.828, 0.987, 10.895], [5.356, 6.519, 13.236], [1.359, 10.039, 5.596], [8.41, 9.022, 7.544], [3.289, 8.158, 5.777], [5.456, 6.79, 6.573], [1.114, 3.274, 11.52], [3.045, 9.826, 7.789], [9.927, 9.384, 7.115], [4.495, 6.605, 10.163], [8.284, 3.799, 7.538], [0.694, 0.775, 10.68], [0.464, -0.023, 13.208], [10.483, 0.13, 6.242], [9.079, 5.206, 12.449], [7.74, 1.018, 6.124], [6.879, 6.454, 7.268], [4.402, 2.863, 6.284], [0.426, 1.409, 7.112], [9.56, 9.222, 11.184], [3.821, 6.833, 6.556], [3.861, 0.31, 5.513], [6.4, 2.492, 10.552], [1.524, 3.618, 14.638], [8.003, 7.577, 6.939], [0.567, 2.962, 7.503], [3.082, 6.84, 8.034], [0.238, 2.317, 10.55], [7.867, 2.301, 7.111], [8.279, 9.181, 9.136], [9.19, 0.723, 5.37], [6.716, 6.516, 8.887], [3.444, 5.372, 5.929], [4.472, 10.071, 8.563], [1.948, 3.514, 6.929], [3.48, 8.557, 13.263], [4.624, 0.25, 10.067], [2.856, 9.693, 6.159], [9.607, 4.162, 13.576], [9.134, 2.322, 10.91], [3.424, 5.804, 9.23], [9.327, 8.348, 14.762], [8.09, 7.914, 13.808], [8.104, 3.951, 9.13], [0.556, 2.949, 9.121], [3.469, 4.04, 6.879], [4.568, 7.412, 15.868], [7.447, 10.14, 6.906], [10.375, 5.565, 11.504], [2.807, 4.226, 13.865], [1.597, 8.882, 15.065], [1.358, 4.89, 11.425], [2.324, 5.23, 12.689], [3.98, 4.497, 8.384], [5.157, 0.792, 7.737], [2.129, 5.387, 10.096], [7.227, 0.198, 10.937], [4.415, 1.657, 13.677], [7.414, 4.981, 6.843], [7.919, 9.207, 10.826], [6.65, 8.138, 10.845], [4.386, 3.298, 22.199], [3.63, 0.917, 17.96], [1.02, 1.53, 22.284], [6.96, 8.558, 18.518], [9.145, 1.124, 18.356], [1.868, 9.595, 19.013], [1.916, 3.906, 17.714], [6.087, 2.363, 22.858], [4.751, 3.436, 20.26], [9.953, 5.15, 22.226], [2.702, 9.256, 26.533], [6.284, 7.549, 22.818], [2.7, 2.572, 25.008], [9.469, 3.637, 20.863], [6.199, 7.821, 25.014], [6.47, 8.607, 20.466], [4.45, 6.418, 24.528], [3.846, 5.573, 18.548], [9.701, 9.252, 26.538], [7.95, 8.94, 24.721], [2.699, 1.196, 26.48], [9.819, 7.628, 22.926], [8.049, 2.287, 20.736], [4.452, -0.093, 26.105], [7.905, 8.305, 16.869], [7.683, 1.194, 22.309], [2.7, 6.446, 26.483], [0.95, 8.939, 24.718], [0.953, 6.418, 24.527], [9.659, 9.609, 19.844], [0.95, 3.689, 24.715], [6.2, 2.573, 25.008], [7.951, -0.095, 26.106], [2.698, 4.004, 26.534], [7.948, 6.42, 24.527], [8.899, 6.496, 16.846], [4.449, 1.168, 24.524], [7.951, 5.156, 26.107], [0.953, 1.168, 24.522], [9.7, 2.572, 25.008], [9.776, 3.771, 16.105], [6.202, 4.001, 26.537], [7.746, 9.113, 12.787], [4.45, 5.156, 26.109], [7.952, 1.168, 24.523], [0.166, 7.588, 16.135], [0.951, 5.155, 26.106], [9.701, 6.443, 26.481], [1.191, 6.231, 22.407], [4.451, 3.69, 24.72], [9.092, 10.047, 22.398], [9.7, 7.822, 25.012], [2.686, 7.635, 22.861], [4.453, 8.942, 24.716], [9.7, 1.192, 26.476], [6.458, 5.17, 15.558], [2.701, 7.822, 25.011], [5.958, 5.022, 20.13], [0.951, -0.093, 26.104], [2.938, 5.136, 22.267], [4.42, 6.634, 22.456], [6.642, -0.21, 21.401], [6.2, 9.25, 26.542], [1.058, 10.047, 21.766], [9.701, 4.002, 26.535], [1.704, 9.053, 11.804], [8.479, 4.627, 17.423], [7.737, 5.067, 20.989], [8.182, 6.447, 22.404], [6.201, 1.19, 26.475], [7.951, 3.69, 24.718], [6.198, 6.441, 26.483], [3.671, 3.013, 13.218], [4.705, 3.167, 17.217], [2.205, 9.577, 13.602], [0.649, 2.592, 20.715], [1.436, 6.717, 17.597], [5.275, 6.232, 14.886], [9.523, 4.327, 18.964], [1.524, 5.326, 20.084], [3.809, 4.986, 14.925], [8.245, 7.824, 20.965], [2.141, 5.384, 18.505], [5.236, 6.889, 20.512], [7.595, -0.105, 16.294], [0.634, 7.593, 20.923], [7.502, 2.666, 16.741], [7.68, 1.141, 17.574], [6.94, 7.69, 14.986], [2.654, 2.48, 22.9], [6.654, 4.712, 18.294], [5.507, 4.941, 22.288], [9.718, 8.876, 17.261], [7.832, 1.019, 13.839], [9.67, 2.282, 22.838], [3.094, 0.603, 13.917], [0.447, 5.954, 15.001], [4.527, 9.405, 19.756], [3.239, -0.004, 19.362], [8.419, 6.54, 13.02], [2.976, 1.037, 20.701], [10.124, 9.051, 21.337], [6.394, 1.03, 18.653]]}, "run_times": ["melt and quench of 2 cells with the learned potential PET-MAD, 64 runs (175 atoms): 2,248 to 10,662 s each on 4 vCPUs (AMD EPYC, Intel Xeon).", "r²SCAN relaxation, 127 runs (175 atoms): 218 to 2,602 s each on 16 vCPUs (AMD EPYC, Intel Xeon).", "HSE06 single point, 2 runs (175 atoms): 895 to 1,028 s each on 16 vCPUs (AMD EPYC)."]}